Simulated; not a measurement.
{"material": "amorphous Pr₀.₆Al₀.₄O₁.₅ on GaN", "family": "amorphous insulators on GaN and silicon carbide", "design": {"channel": "GaN", "host": "Pr", "guest": "Al", "share": 0.4, "nitrogen": 0}, "what": "one periodic stack of amorphous Pr₀.₆Al₀.₄O₁.₅ and GaN(0001), with two interfaces", "formula": "Al17Ga120Pr25H18N120O72", "method": "Quenched from the melt with the learned potential PET-MAD, and partly relaxed in r²SCAN (our DFT code) with the channel's inner planes held. The barriers use this stack's line-up, HSE06 edges for the channel, and dielectric-dependent PBE0 edges for the vibrating glass. The channel is two mirrored halves, whose backs are capped with hydrogen and face each other across a gap.", "check_against_measurements": {"summary": "Barriers for holes were compared with 18 photoemission values from three groups, mostly of simple oxides on GaN. A change of insulator within one group's values was 0.63 eV off, against 1.03 eV for predicting no change, but among the metal oxides alone it was hardly better than predicting no change. Barriers for electrons failed the same check (1.6 eV off, no better than no change), and oxynitrides, the interface's own dipole and the other properties are unchecked.", "properties": {"barrier for holes": {"bar": "missed, with an error in a change of 0.63 eV, where 0.5 was allowed and predicting no change gives 1.03", "least_change_taken_as_resolved": "0.65 eV"}}, "failed": {"barrier for electrons": "an error in a change of 1.63 eV, against a bar of 0.50 and 1.60 for predicting no change"}}, "known_limit": "Against 12 measured cases on GaN and SiC, ten of this method's conduction edges were within about 0.8 eV, as often high as low. MgO's was about 3 eV too low, and that of an oxide of Al and Ti 1.5 eV too high. So a change in the barrier for electrons between insulators was no better than predicting none. Where our DFT code holds a lanthanide's 4f shell in the core, it uses pslibrary's PAW files with an added f projector. That projector was set by agreement with VASP, so a repeat in VASP isn't wholly independent.", "caveats": ["The learned potential treated Pr as La. DFT has Pr with its 4f shell in the core, so the edges leave out any 4f levels.", "By our own rule, a cell is partly crystallised if its cations' strongest Bragg peak is over half a perfect crystal's. Glassy ones have 0.15 to 0.4 of it, and some lie between.", "The hybrid's gaps of these glasses can miss those of real films by about 2 eV either way. Silica's is 9.9 eV against a measured 8.9 (Afanas'ev and Stesmans, 2000), and MgO's barriers on GaN are 2.3 eV for holes and 0.1 for electrons, against a measured 1.2 and 2.8 (Supardan and colleagues, 2019)."], "quench_ps": 13.8, "partly_crystallised": false, "strongest_bragg_peak_of_the_cations": 0.218, "barriers_ev": {"electrons": 1.991, "holes": 0.61}, "r2scan_gap_at_one_k_point_ev": 2.089, "largest_force_left_ev_angstrom": 0.359, "structure_from_learned_potential": {"lattice_angstrom": [[9.567, 5.524, 0.0], [-9.567, 5.524, 0.0], [0.0, 0.0, 46.243]], "sites_fractional": [["Ga", 0.9996, 0.4988, 0.6085], ["Ga", 0.1688, 0.8349, 0.6056], ["Ga", 0.998, 0.9983, 0.6053], ["Ga", 0.1729, 0.3282, 0.6107], ["Ga", 0.329, 0.6626, 0.608], ["Ga", 0.3307, 0.1659, 0.6052], ["Ga", 0.5007, 0.4982, 0.6044], ["Ga", 0.6652, 0.8296, 0.6032], ["Ga", 0.496, 0.9988, 0.6008], ["Ga", 0.6663, 0.3321, 0.6058], ["Ga", 0.8344, 0.6681, 0.6061], ["Ga", 0.8269, 0.1591, 0.6103], ["N", 0.1655, 0.6636, 0.5932], ["N", 0.3298, 0.0008, 0.5911], ["N", 0.1661, 0.1664, 0.5927], ["N", 0.3303, 0.4966, 0.5935], ["N", 0.4946, 0.8281, 0.5918], ["N", 0.4992, 0.3313, 0.592], ["N", 0.6689, 0.6654, 0.5916], ["N", 0.8302, 0.9994, 0.5925], ["N", 0.6689, 0.1671, 0.5921], ["N", 0.834, 0.4988, 0.5935], ["N", 0.0004, 0.8324, 0.5921], ["N", 0.0003, 0.3283, 0.5978], ["Ga", 0.1667, 0.666, 0.5508], ["Ga", 0.3317, 0.0001, 0.5493], ["Ga", 0.1667, 0.1675, 0.5505], ["Ga", 0.332, 0.4992, 0.551], ["Ga", 0.4985, 0.8313, 0.5496], ["Ga", 0.5001, 0.3329, 0.55], ["Ga", 0.6675, 0.6664, 0.5496], ["Ga", 0.8333, 0.001, 0.5504], ["Ga", 0.6688, 0.1679, 0.5501], ["Ga", 0.834, 0.5001, 0.5508], ["Ga", 1.0, 0.8332, 0.5502], ["Ga", 0.0003, 0.3323, 0.5524], ["N", 0.0, 0.5, 0.5367], ["N", 0.1667, 0.8333, 0.5367], ["N", 0.0, 0.0, 0.5367], ["N", 0.1667, 0.3333, 0.5367], ["N", 0.3333, 0.6667, 0.5367], ["N", 0.3333, 0.1667, 0.5367], ["N", 0.5, 0.5, 0.5367], ["N", 0.6667, 0.8333, 0.5367], ["N", 0.5, 0.0, 0.5367], ["N", 0.6667, 0.3333, 0.5367], ["N", 0.8333, 0.6667, 0.5367], ["N", 0.8333, 0.1667, 0.5367], ["Ga", 0.0, 0.5, 0.4944], ["Ga", 0.1667, 0.8333, 0.4944], ["Ga", 0.0, 0.0, 0.4944], ["Ga", 0.1667, 0.3333, 0.4944], ["Ga", 0.3333, 0.6667, 0.4944], ["Ga", 0.3333, 0.1667, 0.4944], ["Ga", 0.5, 0.5, 0.4944], ["Ga", 0.6667, 0.8333, 0.4944], ["Ga", 0.5, 0.0, 0.4944], ["Ga", 0.6667, 0.3333, 0.4944], ["Ga", 0.8333, 0.6667, 0.4944], ["Ga", 0.8333, 0.1667, 0.4944], ["N", 0.1667, 0.6667, 0.4806], ["N", 0.3333, 1.0, 0.4806], ["N", 0.1667, 0.1667, 0.4806], ["N", 0.3333, 0.5, 0.4806], ["N", 0.5, 0.8333, 0.4806], ["N", 0.5, 0.3333, 0.4806], ["N", 0.6667, 0.6667, 0.4806], ["N", 0.8333, 1.0, 0.4806], ["N", 0.6667, 0.1667, 0.4806], ["N", 0.8333, 0.5, 0.4806], ["N", 0.0, 0.8333, 0.4806], ["N", 1.0, 0.3333, 0.4806], ["Ga", 0.1667, 0.6667, 0.4383], ["Ga", 0.3333, 1.0, 0.4383], ["Ga", 0.1667, 0.1667, 0.4383], ["Ga", 0.3333, 0.5, 0.4383], ["Ga", 0.5, 0.8333, 0.4383], ["Ga", 0.5, 0.3333, 0.4383], ["Ga", 0.6667, 0.6667, 0.4383], ["Ga", 0.8333, 1.0, 0.4383], ["Ga", 0.6667, 0.1667, 0.4383], ["Ga", 0.8333, 0.5, 0.4383], ["Ga", 0.0, 0.8333, 0.4383], ["Ga", 1.0, 0.3333, 0.4383], ["N", 0.0, 0.5, 0.4244], ["N", 0.1667, 0.8333, 0.4244], ["N", 0.0, 0.0, 0.4244], ["N", 0.1667, 0.3333, 0.4244], ["N", 0.3333, 0.6667, 0.4244], ["N", 0.3333, 0.1667, 0.4244], ["N", 0.5, 0.5, 0.4244], ["N", 0.6667, 0.8333, 0.4244], ["N", 0.5, 0.0, 0.4244], ["N", 0.6667, 0.3333, 0.4244], ["N", 0.8333, 0.6667, 0.4244], ["N", 0.8333, 0.1667, 0.4244], ["Ga", 0.0, 0.5, 0.3821], ["Ga", 0.1667, 0.8333, 0.3821], ["Ga", 0.0, 0.0, 0.3821], ["Ga", 0.1667, 0.3333, 0.3821], ["Ga", 0.3333, 0.6667, 0.3821], ["Ga", 0.3333, 0.1667, 0.3821], ["Ga", 0.5, 0.5, 0.3821], ["Ga", 0.6667, 0.8333, 0.3821], ["Ga", 0.5, 0.0, 0.3821], ["Ga", 0.6667, 0.3333, 0.3821], ["Ga", 0.8333, 0.6667, 0.3821], ["Ga", 0.8333, 0.1667, 0.3821], ["N", 0.1667, 0.6667, 0.3682], ["N", 0.3333, 1.0, 0.3682], ["N", 0.1667, 0.1667, 0.3682], ["N", 0.3333, 0.5, 0.3682], ["N", 0.5, 0.8333, 0.3682], ["N", 0.5, 0.3333, 0.3682], ["N", 0.6667, 0.6667, 0.3682], ["N", 0.8333, 1.0, 0.3682], ["N", 0.6667, 0.1667, 0.3682], ["N", 0.8333, 0.5, 0.3682], ["N", 0.0, 0.8333, 0.3682], ["N", 1.0, 0.3333, 0.3682], ["H", 0.3333, 1.0, 0.3462], ["H", 0.1667, 0.1667, 0.3462], ["H", 0.3333, 0.5, 0.3462], ["H", 0.5, 0.8333, 0.3462], ["H", 0.6667, 0.6667, 0.3462], ["H", 0.6667, 0.1667, 0.3462], ["H", 0.8333, 0.5, 0.3462], ["H", 0.0, 0.8333, 0.3462], ["H", 1.0, 0.3333, 0.3462], ["Ga", 0.0059, 0.5043, 0.0006], ["Ga", 0.1697, 0.8351, 0.9993], ["Ga", 0.0031, 0.0, 0.9988], ["Ga", 0.1784, 0.3357, 0.0], ["Ga", 0.3395, 0.6735, 0.0026], ["Ga", 0.3298, 0.1599, 0.0007], ["Ga", 0.5032, 0.5035, 0.0094], ["Ga", 0.6699, 0.8357, 0.002], ["Ga", 0.5052, 0.002, 0.0001], ["Ga", 0.6717, 0.3356, 0.9988], ["Ga", 0.8379, 0.6711, 0.9999], ["Ga", 0.8389, 0.1709, 0.9979], ["N", 0.1709, 0.6711, 0.0143], ["N", 0.3368, 0.9978, 0.014], ["N", 0.1674, 0.1654, 0.0144], ["N", 0.3379, 0.5067, 0.0155], ["N", 0.505, 0.8373, 0.0156], ["N", 0.4998, 0.3323, 0.013], ["N", 0.6715, 0.6691, 0.0153], ["N", 0.8384, 0.0035, 0.013], ["N", 0.6712, 0.1702, 0.0134], ["N", 0.8366, 0.5022, 0.0133], ["N", 0.0049, 0.835, 0.0139], ["N", 0.0084, 0.3373, 0.0129], ["Ga", 0.1666, 0.6677, 0.0565], ["Ga", 0.3336, 0.9987, 0.0562], ["Ga", 0.1661, 0.1659, 0.0563], ["Ga", 0.3315, 0.5004, 0.0579], ["Ga", 0.5008, 0.8344, 0.057], ["Ga", 0.5, 0.3305, 0.0569], ["Ga", 0.6697, 0.6693, 0.0578], ["Ga", 0.8352, 0.0018, 0.0557], ["Ga", 0.6677, 0.1668, 0.0557], ["Ga", 0.8338, 0.5002, 0.0558], ["Ga", 0.0014, 0.8342, 0.056], ["Ga", 0.0006, 0.3334, 0.0556], ["N", 0.0, 0.5, 0.07], ["N", 0.1667, 0.8333, 0.07], ["N", 0.0, 0.0, 0.07], ["N", 0.1667, 0.3333, 0.07], ["N", 0.3333, 0.6667, 0.07], ["N", 0.3333, 0.1667, 0.07], ["N", 0.5, 0.5, 0.07], ["N", 0.6667, 0.8333, 0.07], ["N", 0.5, 0.0, 0.07], ["N", 0.6667, 0.3333, 0.07], ["N", 0.8333, 0.6667, 0.07], ["N", 0.8333, 0.1667, 0.07], ["Ga", 0.0, 0.5, 0.1123], ["Ga", 0.1667, 0.8333, 0.1123], ["Ga", 0.0, 0.0, 0.1123], ["Ga", 0.1667, 0.3333, 0.1123], ["Ga", 0.3333, 0.6667, 0.1123], ["Ga", 0.3333, 0.1667, 0.1123], ["Ga", 0.5, 0.5, 0.1123], ["Ga", 0.6667, 0.8333, 0.1123], ["Ga", 0.5, 0.0, 0.1123], ["Ga", 0.6667, 0.3333, 0.1123], ["Ga", 0.8333, 0.6667, 0.1123], ["Ga", 0.8333, 0.1667, 0.1123], ["N", 0.1667, 0.6667, 0.1262], ["N", 0.3333, 1.0, 0.1262], ["N", 0.1667, 0.1667, 0.1262], ["N", 0.3333, 0.5, 0.1262], ["N", 0.5, 0.8333, 0.1262], ["N", 0.5, 0.3333, 0.1262], ["N", 0.6667, 0.6667, 0.1262], ["N", 0.8333, 1.0, 0.1262], ["N", 0.6667, 0.1667, 0.1262], ["N", 0.8333, 0.5, 0.1262], ["N", 0.0, 0.8333, 0.1262], ["N", 1.0, 0.3333, 0.1262], ["Ga", 0.1667, 0.6667, 0.1685], ["Ga", 0.3333, 1.0, 0.1685], ["Ga", 0.1667, 0.1667, 0.1685], ["Ga", 0.3333, 0.5, 0.1685], ["Ga", 0.5, 0.8333, 0.1685], ["Ga", 0.5, 0.3333, 0.1685], ["Ga", 0.6667, 0.6667, 0.1685], ["Ga", 0.8333, 1.0, 0.1685], ["Ga", 0.6667, 0.1667, 0.1685], ["Ga", 0.8333, 0.5, 0.1685], ["Ga", 0.0, 0.8333, 0.1685], ["Ga", 1.0, 0.3333, 0.1685], ["N", 0.0, 0.5, 0.1823], ["N", 0.1667, 0.8333, 0.1823], ["N", 0.0, 0.0, 0.1823], ["N", 0.1667, 0.3333, 0.1823], ["N", 0.3333, 0.6667, 0.1823], ["N", 0.3333, 0.1667, 0.1823], ["N", 0.5, 0.5, 0.1823], ["N", 0.6667, 0.8333, 0.1823], ["N", 0.5, 0.0, 0.1823], ["N", 0.6667, 0.3333, 0.1823], ["N", 0.8333, 0.6667, 0.1823], ["N", 0.8333, 0.1667, 0.1823], ["Ga", 0.0, 0.5, 0.2247], ["Ga", 0.1667, 0.8333, 0.2247], ["Ga", 0.0, 0.0, 0.2247], ["Ga", 0.1667, 0.3333, 0.2247], ["Ga", 0.3333, 0.6667, 0.2247], ["Ga", 0.3333, 0.1667, 0.2247], ["Ga", 0.5, 0.5, 0.2247], ["Ga", 0.6667, 0.8333, 0.2247], ["Ga", 0.5, 0.0, 0.2247], ["Ga", 0.6667, 0.3333, 0.2247], ["Ga", 0.8333, 0.6667, 0.2247], ["Ga", 0.8333, 0.1667, 0.2247], ["N", 0.1667, 0.6667, 0.2385], ["N", 0.3333, 1.0, 0.2385], ["N", 0.1667, 0.1667, 0.2385], ["N", 0.3333, 0.5, 0.2385], ["N", 0.5, 0.8333, 0.2385], ["N", 0.5, 0.3333, 0.2385], ["N", 0.6667, 0.6667, 0.2385], ["N", 0.8333, 1.0, 0.2385], ["N", 0.6667, 0.1667, 0.2385], ["N", 0.8333, 0.5, 0.2385], ["N", 0.0, 0.8333, 0.2385], ["N", 1.0, 0.3333, 0.2385], ["H", 0.3333, 1.0, 0.2606], ["H", 0.1667, 0.1667, 0.2606], ["H", 0.3333, 0.5, 0.2606], ["H", 0.5, 0.8333, 0.2606], ["H", 0.6667, 0.6667, 0.2606], ["H", 0.6667, 0.1667, 0.2606], ["H", 0.8333, 0.5, 0.2606], ["H", 0.0, 0.8333, 0.2606], ["H", 1.0, 0.3333, 0.2606], ["O", 0.9915, 0.0049, 0.6438], ["O", 0.1594, 0.6278, 0.7171], ["O", 0.4882, 0.0021, 0.6412], ["O", 0.8162, 0.1785, 0.8029], ["O", 0.9727, 0.2596, 0.7081], ["Al", 0.2824, 0.2384, 0.6732], ["O", 0.6934, 0.9488, 0.8407], ["Pr", 0.7388, 0.1741, 0.7077], ["O", 0.0105, 0.193, 0.8975], ["O", 0.1721, 0.833, 0.9559], ["O", 0.163, 0.1116, 0.6979], ["O", 0.5105, 0.3516, 0.8305], ["O", 0.2249, 0.616, 0.7802], ["Pr", 0.0785, 0.8973, 0.86], ["O", 0.3462, 0.1651, 0.6461], ["O", 0.0939, 0.2814, 0.7879], ["Pr", 0.1046, 0.5988, 0.8661], ["Pr", 0.2913, 0.8611, 0.6942], ["Pr", 0.4795, 0.9545, 0.8516], ["O", 0.5363, 0.6527, 0.6944], ["O", 0.5477, 0.916, 0.6893], ["O", 0.7975, 0.4994, 0.8255], ["O", 0.3185, 0.1287, 0.9615], ["Pr", 0.6568, 0.2697, 0.7993], ["O", 0.7437, 0.9144, 0.7227], ["Pr", 0.6545, 0.4029, 0.8691], ["O", 0.3163, 0.6103, 0.8464], ["Pr", 0.0633, 0.3502, 0.9328], ["Al", 0.1646, 0.1877, 0.8901], ["O", 0.4503, 0.8126, 0.8062], ["Al", 0.7559, 0.8367, 0.8499], ["O", 0.1662, 0.8259, 0.6452], ["O", 0.0066, 0.5257, 0.6492], ["O", 0.3091, 0.254, 0.76], ["O", 0.4575, 0.0579, 0.8079], ["O", 0.1651, 0.0439, 0.9083], ["Pr", 0.2679, 0.8654, 0.7874], ["Al", 0.4957, 0.1559, 0.6562], ["O", 0.6203, 0.5588, 0.9128], ["O", 0.2477, 0.4511, 0.7299], ["O", 0.4872, 0.1171, 0.6924], ["Pr", 0.1279, 0.4444, 0.6816], ["O", 0.2856, 0.9395, 0.7389], ["Al", 0.1916, 0.6834, 0.9453], ["Pr", 0.6632, 0.1699, 0.9278], ["O", 0.4361, 0.7456, 0.7389], ["O", 0.1456, 0.982, 0.8039], ["O", 0.5465, 0.8337, 0.9103], ["O", 0.5341, 0.2556, 0.9062], ["Pr", 0.4428, 0.6031, 0.8863], ["O", 0.9423, 0.9417, 0.7597], ["O", 0.0287, 0.7477, 0.6932], ["Pr", 0.9494, 0.9154, 0.6841], ["Pr", 0.6476, 0.5836, 0.8068], ["Pr", 0.093, 0.1969, 0.7424], ["O", 0.6047, 0.4074, 0.7659], ["O", 0.9486, 0.6727, 0.8896], ["Pr", 0.4456, 0.3505, 0.9372], ["O", 0.2084, 0.3229, 0.6514], ["O", 0.8521, 0.6739, 0.6467], ["O", 0.2988, 0.3588, 0.9004], ["Al", 0.6163, 0.9634, 0.6547], ["O", 0.0367, 0.5407, 0.961], ["O", 0.2371, 0.3577, 0.9627], ["O", 0.6305, 0.8181, 0.6437], ["O", 0.6448, 0.8171, 0.9629], ["O", 0.9296, 0.4486, 0.7806], ["O", 0.641, 0.3133, 0.6458], ["O", 0.2613, 0.8584, 0.8681], ["O", 0.8505, 0.1943, 0.9588], ["Al", 0.4942, 0.6536, 0.658], ["O", 0.0154, 0.9836, 0.9593], ["Al", 0.976, 0.8754, 0.7916], ["Pr", 0.8683, 0.1816, 0.8579], ["O", 0.8288, 0.6867, 0.9611], ["Al", 0.5098, 0.8332, 0.9471], ["Al", 0.9807, 0.3379, 0.7991], ["O", 0.5205, 0.5233, 0.6436], ["Pr", 0.47, 0.4991, 0.7438], ["O", 0.6297, 0.1211, 0.7529], ["Al", 0.3453, 0.6263, 0.8081], ["Pr", 0.8503, 0.5423, 0.9293], ["Pr", 0.6611, 0.4956, 0.6793], ["Al", 0.9478, 0.585, 0.8042], ["O", 0.7718, 0.3992, 0.7075], ["O", 0.01, 0.3942, 0.8356], ["O", 0.1963, 0.6029, 0.9131], ["Pr", 0.9284, 0.5834, 0.734], ["O", 0.1578, 0.1448, 0.8538], ["O", 0.7747, 0.1164, 0.6497], ["O", 0.4287, 0.3442, 0.6974], ["O", 0.6222, 0.6606, 0.8529], ["O", 0.337, 0.6478, 0.6489], ["Pr", 0.804, 0.8347, 0.9266], ["Al", 0.5666, 0.8049, 0.7128], ["Pr", 0.4426, 0.1793, 0.7367], ["O", 0.8603, 0.8344, 0.8208], ["O", 0.8642, 0.8983, 0.8798], ["Al", 0.7898, 0.8067, 0.7435], ["O", 0.3456, 0.7036, 0.9623], ["O", 0.5187, 0.9868, 0.9605], ["Pr", 0.6583, 0.9544, 0.7837], ["O", 0.4078, 0.5158, 0.7959], ["O", 0.9344, 0.7036, 0.7791], ["O", 0.8617, 0.3564, 0.9044], ["O", 0.0913, 0.7072, 0.8234], ["O", 0.662, 0.1926, 0.8571], ["Al", 0.2615, 0.607, 0.7437], ["Pr", 0.2775, 0.2551, 0.8118], ["Al", 0.0104, 0.6835, 0.6578], ["O", 0.7836, 0.6795, 0.7203], ["O", 0.6628, 0.3428, 0.9594], ["O", 0.6576, 0.7333, 0.769], ["Al", 0.1693, 0.9955, 0.944]]}, "structure_after_r2scan": {"lattice_angstrom": [[9.567, 5.524, 0.0], [-9.567, 5.524, 0.0], [0.0, 0.0, 46.243]], "sites_fractional": [["Ga", 0.998, 0.4979, 0.6091], ["Ga", 0.1676, 0.8336, 0.6067], ["Ga", 0.9949, 0.9956, 0.6064], ["Ga", 0.1708, 0.3276, 0.6112], ["Ga", 0.3266, 0.6615, 0.6086], ["Ga", 0.3276, 0.1649, 0.6056], ["Ga", 0.4988, 0.4974, 0.6049], ["Ga", 0.6635, 0.8286, 0.6038], ["Ga", 0.4945, 0.9984, 0.6011], ["Ga", 0.6631, 0.3303, 0.607], ["Ga", 0.833, 0.6667, 0.607], ["Ga", 0.8248, 0.1579, 0.6104], ["N", 0.1638, 0.6625, 0.5934], ["N", 0.3279, 1.0, 0.5914], ["N", 0.1628, 0.1649, 0.5931], ["N", 0.3286, 0.4958, 0.5936], ["N", 0.4929, 0.8274, 0.592], ["N", 0.4968, 0.3302, 0.5923], ["N", 0.6679, 0.6648, 0.592], ["N", 0.8282, 0.9982, 0.5925], ["N", 0.6672, 0.167, 0.5922], ["N", 0.8314, 0.4967, 0.594], ["N", 0.9992, 0.8306, 0.5925], ["N", 0.9987, 0.3277, 0.5977], ["Ga", 0.1666, 0.6659, 0.5512], ["Ga", 0.3313, 0.9999, 0.5497], ["Ga", 0.1661, 0.1672, 0.551], ["Ga", 0.3317, 0.4991, 0.5513], ["Ga", 0.4983, 0.8312, 0.55], ["Ga", 0.4999, 0.3328, 0.5504], ["Ga", 0.6677, 0.6664, 0.5501], ["Ga", 0.8331, 0.0008, 0.5507], ["Ga", 0.6687, 0.1682, 0.5504], ["Ga", 0.8335, 0.4997, 0.5513], ["Ga", 0.9999, 0.833, 0.5508], ["Ga", 0.0002, 0.3322, 0.5527], ["N", 0.0, 0.5, 0.5367], ["N", 0.1667, 0.8333, 0.5367], ["N", 0.0, 0.0, 0.5367], ["N", 0.1667, 0.3333, 0.5367], ["N", 0.3333, 0.6667, 0.5367], ["N", 0.3333, 0.1667, 0.5367], ["N", 0.5, 0.5, 0.5367], ["N", 0.6667, 0.8333, 0.5367], ["N", 0.5, 0.0, 0.5367], ["N", 0.6667, 0.3333, 0.5367], ["N", 0.8333, 0.6667, 0.5367], ["N", 0.8333, 0.1667, 0.5367], ["Ga", 0.0, 0.5, 0.4944], ["Ga", 0.1667, 0.8333, 0.4944], ["Ga", 0.0, 0.0, 0.4944], ["Ga", 0.1667, 0.3333, 0.4944], ["Ga", 0.3333, 0.6667, 0.4944], ["Ga", 0.3333, 0.1667, 0.4944], ["Ga", 0.5, 0.5, 0.4944], ["Ga", 0.6667, 0.8333, 0.4944], ["Ga", 0.5, 0.0, 0.4944], ["Ga", 0.6667, 0.3333, 0.4944], ["Ga", 0.8333, 0.6667, 0.4944], ["Ga", 0.8333, 0.1667, 0.4944], ["N", 0.1667, 0.6667, 0.4806], ["N", 0.3333, 1.0, 0.4806], ["N", 0.1667, 0.1667, 0.4806], ["N", 0.3333, 0.5, 0.4806], ["N", 0.5, 0.8333, 0.4806], ["N", 0.5, 0.3333, 0.4806], ["N", 0.6667, 0.6667, 0.4806], ["N", 0.8333, 1.0, 0.4806], ["N", 0.6667, 0.1667, 0.4806], ["N", 0.8333, 0.5, 0.4806], ["N", 0.0, 0.8333, 0.4806], ["N", 1.0, 0.3333, 0.4806], ["Ga", 0.1667, 0.6667, 0.4383], ["Ga", 0.3333, 1.0, 0.4383], ["Ga", 0.1667, 0.1667, 0.4383], ["Ga", 0.3333, 0.5, 0.4383], ["Ga", 0.5, 0.8333, 0.4383], ["Ga", 0.5, 0.3333, 0.4383], ["Ga", 0.6667, 0.6667, 0.4383], ["Ga", 0.8333, 1.0, 0.4383], ["Ga", 0.6667, 0.1667, 0.4383], ["Ga", 0.8333, 0.5, 0.4383], ["Ga", 0.0, 0.8333, 0.4383], ["Ga", 1.0, 0.3333, 0.4383], ["N", 0.0, 0.5, 0.4244], ["N", 0.1667, 0.8333, 0.4244], ["N", 0.0, 0.0, 0.4244], ["N", 0.1667, 0.3333, 0.4244], ["N", 0.3333, 0.6667, 0.4244], ["N", 0.3333, 0.1667, 0.4244], ["N", 0.5, 0.5, 0.4244], ["N", 0.6667, 0.8333, 0.4244], ["N", 0.5, 0.0, 0.4244], ["N", 0.6667, 0.3333, 0.4244], ["N", 0.8333, 0.6667, 0.4244], ["N", 0.8333, 0.1667, 0.4244], ["Ga", 0.0, 0.5, 0.3821], ["Ga", 0.1667, 0.8333, 0.3821], ["Ga", 0.0, 0.0, 0.3821], ["Ga", 0.1667, 0.3333, 0.3821], ["Ga", 0.3333, 0.6667, 0.3821], ["Ga", 0.3333, 0.1667, 0.3821], ["Ga", 0.5, 0.5, 0.3821], ["Ga", 0.6667, 0.8333, 0.3821], ["Ga", 0.5, 0.0, 0.3821], ["Ga", 0.6667, 0.3333, 0.3821], ["Ga", 0.8333, 0.6667, 0.3821], ["Ga", 0.8333, 0.1667, 0.3821], ["N", 0.1667, 0.6667, 0.3682], ["N", 0.3333, 1.0, 0.3682], ["N", 0.1667, 0.1667, 0.3682], ["N", 0.3333, 0.5, 0.3682], ["N", 0.5, 0.8333, 0.3682], ["N", 0.5, 0.3333, 0.3682], ["N", 0.6667, 0.6667, 0.3682], ["N", 0.8333, 1.0, 0.3682], ["N", 0.6667, 0.1667, 0.3682], ["N", 0.8333, 0.5, 0.3682], ["N", 0.0, 0.8333, 0.3682], ["N", 1.0, 0.3333, 0.3682], ["H", 0.3333, 1.0, 0.3462], ["H", 0.1667, 0.1667, 0.3462], ["H", 0.3333, 0.5, 0.3462], ["H", 0.5, 0.8333, 0.3462], ["H", 0.6667, 0.6667, 0.3462], ["H", 0.6667, 0.1667, 0.3462], ["H", 0.8333, 0.5, 0.3462], ["H", 0.0, 0.8333, 0.3462], ["H", 1.0, 0.3333, 0.3462], ["Ga", 0.0056, 0.5042, 0.0002], ["Ga", 0.1696, 0.8348, 0.9985], ["Ga", 0.0018, 0.9989, 0.9978], ["Ga", 0.1771, 0.3355, 0.9994], ["Ga", 0.3389, 0.6736, 0.0019], ["Ga", 0.3281, 0.159, 0.0001], ["Ga", 0.5028, 0.5041, 0.009], ["Ga", 0.6694, 0.8352, 0.0008], ["Ga", 0.5058, 0.0026, 0.9984], ["Ga", 0.6705, 0.3351, 0.9977], ["Ga", 0.8381, 0.6711, 0.9999], ["Ga", 0.8377, 0.1715, 0.9967], ["N", 0.1708, 0.6714, 0.0141], ["N", 0.3373, 0.9977, 0.0134], ["N", 0.1661, 0.1648, 0.0141], ["N", 0.3372, 0.507, 0.0154], ["N", 0.5052, 0.8379, 0.0148], ["N", 0.4986, 0.3321, 0.0127], ["N", 0.6712, 0.6698, 0.0152], ["N", 0.8374, 0.0034, 0.0123], ["N", 0.6702, 0.17, 0.0128], ["N", 0.836, 0.5013, 0.0131], ["N", 0.0059, 0.8356, 0.0138], ["N", 0.0074, 0.3371, 0.0127], ["Ga", 0.1665, 0.6678, 0.0562], ["Ga", 0.3339, 0.9984, 0.0556], ["Ga", 0.1656, 0.1657, 0.0558], ["Ga", 0.3313, 0.5006, 0.0575], ["Ga", 0.501, 0.8349, 0.0564], ["Ga", 0.5, 0.3304, 0.0564], ["Ga", 0.6697, 0.6696, 0.0574], ["Ga", 0.8351, 0.0019, 0.055], ["Ga", 0.6675, 0.1666, 0.055], ["Ga", 0.8336, 0.4998, 0.0555], ["Ga", 0.0017, 0.8344, 0.0557], ["Ga", 0.0003, 0.3332, 0.0551], ["N", 0.0, 0.5, 0.07], ["N", 0.1667, 0.8333, 0.07], ["N", 0.0, 0.0, 0.07], ["N", 0.1667, 0.3333, 0.07], ["N", 0.3333, 0.6667, 0.07], ["N", 0.3333, 0.1667, 0.07], ["N", 0.5, 0.5, 0.07], ["N", 0.6667, 0.8333, 0.07], ["N", 0.5, 0.0, 0.07], ["N", 0.6667, 0.3333, 0.07], ["N", 0.8333, 0.6667, 0.07], ["N", 0.8333, 0.1667, 0.07], ["Ga", 0.0, 0.5, 0.1123], ["Ga", 0.1667, 0.8333, 0.1123], ["Ga", 0.0, 0.0, 0.1123], ["Ga", 0.1667, 0.3333, 0.1123], ["Ga", 0.3333, 0.6667, 0.1123], ["Ga", 0.3333, 0.1667, 0.1123], ["Ga", 0.5, 0.5, 0.1123], ["Ga", 0.6667, 0.8333, 0.1123], ["Ga", 0.5, 0.0, 0.1123], ["Ga", 0.6667, 0.3333, 0.1123], ["Ga", 0.8333, 0.6667, 0.1123], ["Ga", 0.8333, 0.1667, 0.1123], ["N", 0.1667, 0.6667, 0.1262], ["N", 0.3333, 1.0, 0.1262], ["N", 0.1667, 0.1667, 0.1262], ["N", 0.3333, 0.5, 0.1262], ["N", 0.5, 0.8333, 0.1262], ["N", 0.5, 0.3333, 0.1262], ["N", 0.6667, 0.6667, 0.1262], ["N", 0.8333, 1.0, 0.1262], ["N", 0.6667, 0.1667, 0.1262], ["N", 0.8333, 0.5, 0.1262], ["N", 0.0, 0.8333, 0.1262], ["N", 1.0, 0.3333, 0.1262], ["Ga", 0.1667, 0.6667, 0.1685], ["Ga", 0.3333, 1.0, 0.1685], ["Ga", 0.1667, 0.1667, 0.1685], ["Ga", 0.3333, 0.5, 0.1685], ["Ga", 0.5, 0.8333, 0.1685], ["Ga", 0.5, 0.3333, 0.1685], ["Ga", 0.6667, 0.6667, 0.1685], ["Ga", 0.8333, 1.0, 0.1685], ["Ga", 0.6667, 0.1667, 0.1685], ["Ga", 0.8333, 0.5, 0.1685], ["Ga", 0.0, 0.8333, 0.1685], ["Ga", 1.0, 0.3333, 0.1685], ["N", 0.0, 0.5, 0.1823], ["N", 0.1667, 0.8333, 0.1823], ["N", 0.0, 0.0, 0.1823], ["N", 0.1667, 0.3333, 0.1823], ["N", 0.3333, 0.6667, 0.1823], ["N", 0.3333, 0.1667, 0.1823], ["N", 0.5, 0.5, 0.1823], ["N", 0.6667, 0.8333, 0.1823], ["N", 0.5, 0.0, 0.1823], ["N", 0.6667, 0.3333, 0.1823], ["N", 0.8333, 0.6667, 0.1823], ["N", 0.8333, 0.1667, 0.1823], ["Ga", 0.0, 0.5, 0.2247], ["Ga", 0.1667, 0.8333, 0.2247], ["Ga", 0.0, 0.0, 0.2247], ["Ga", 0.1667, 0.3333, 0.2247], ["Ga", 0.3333, 0.6667, 0.2247], ["Ga", 0.3333, 0.1667, 0.2247], ["Ga", 0.5, 0.5, 0.2247], ["Ga", 0.6667, 0.8333, 0.2247], ["Ga", 0.5, 0.0, 0.2247], ["Ga", 0.6667, 0.3333, 0.2247], ["Ga", 0.8333, 0.6667, 0.2247], ["Ga", 0.8333, 0.1667, 0.2247], ["N", 0.1667, 0.6667, 0.2385], ["N", 0.3333, 1.0, 0.2385], ["N", 0.1667, 0.1667, 0.2385], ["N", 0.3333, 0.5, 0.2385], ["N", 0.5, 0.8333, 0.2385], ["N", 0.5, 0.3333, 0.2385], ["N", 0.6667, 0.6667, 0.2385], ["N", 0.8333, 1.0, 0.2385], ["N", 0.6667, 0.1667, 0.2385], ["N", 0.8333, 0.5, 0.2385], ["N", 0.0, 0.8333, 0.2385], ["N", 1.0, 0.3333, 0.2385], ["H", 0.3333, 1.0, 0.2606], ["H", 0.1667, 0.1667, 0.2606], ["H", 0.3333, 0.5, 0.2606], ["H", 0.5, 0.8333, 0.2606], ["H", 0.6667, 0.6667, 0.2606], ["H", 0.6667, 0.1667, 0.2606], ["H", 0.8333, 0.5, 0.2606], ["H", 0.0, 0.8333, 0.2606], ["H", 1.0, 0.3333, 0.2606], ["O", 0.9793, 0.9912, 0.6445], ["O", 0.1376, 0.6127, 0.7181], ["O", 0.487, 0.0035, 0.6412], ["O", 0.8034, 0.1771, 0.8046], ["O", 0.9583, 0.2503, 0.7097], ["Al", 0.2749, 0.2357, 0.674], ["O", 0.6883, 0.938, 0.8383], ["Pr", 0.7256, 0.1682, 0.7085], ["O", 0.0093, 0.1924, 0.8969], ["O", 0.1728, 0.8333, 0.9556], ["O", 0.1534, 0.1127, 0.699], ["O", 0.5025, 0.3428, 0.8302], ["O", 0.2153, 0.6102, 0.7806], ["Pr", 0.0719, 0.8947, 0.86], ["O", 0.3365, 0.1619, 0.6464], ["O", 0.0827, 0.2769, 0.7894], ["Pr", 0.0901, 0.5912, 0.8668], ["Pr", 0.288, 0.85, 0.6978], ["Pr", 0.4734, 0.938, 0.8532], ["O", 0.5313, 0.6492, 0.6951], ["O", 0.5466, 0.9166, 0.6895], ["O", 0.7844, 0.4917, 0.8258], ["O", 0.3128, 0.1293, 0.961], ["Pr", 0.6507, 0.2721, 0.798], ["O", 0.7367, 0.9121, 0.7231], ["Pr", 0.6414, 0.4126, 0.8698], ["O", 0.3005, 0.5949, 0.847], ["Pr", 0.0563, 0.3502, 0.9318], ["Al", 0.162, 0.1851, 0.8897], ["O", 0.4371, 0.7975, 0.8079], ["Al", 0.7472, 0.8258, 0.8497], ["O", 0.1656, 0.8204, 0.646], ["O", 0.0052, 0.5219, 0.6498], ["O", 0.2991, 0.249, 0.7601], ["O", 0.4707, 0.0475, 0.8088], ["O", 0.1595, 0.0385, 0.9074], ["Pr", 0.2628, 0.8585, 0.7903], ["Al", 0.4843, 0.1506, 0.657], ["O", 0.6268, 0.5559, 0.9116], ["O", 0.2346, 0.4437, 0.7299], ["O", 0.4695, 0.1041, 0.6927], ["Pr", 0.1143, 0.4335, 0.6831], ["O", 0.2787, 0.9329, 0.7421], ["Al", 0.1901, 0.6825, 0.9444], ["Pr", 0.6576, 0.1718, 0.9236], ["O", 0.4138, 0.7432, 0.7356], ["O", 0.1389, 0.9772, 0.8047], ["O", 0.5362, 0.8228, 0.9089], ["O", 0.5211, 0.2583, 0.9057], ["Pr", 0.4278, 0.5949, 0.886], ["O", 0.9311, 0.9385, 0.7611], ["O", 0.0267, 0.7469, 0.6941], ["Pr", 0.9469, 0.9108, 0.6868], ["Pr", 0.6379, 0.5788, 0.8064], ["Pr", 0.0809, 0.1921, 0.7435], ["O", 0.5938, 0.4035, 0.7656], ["O", 0.9423, 0.6777, 0.8908], ["Pr", 0.4455, 0.3538, 0.9376], ["O", 0.2007, 0.3204, 0.652], ["O", 0.8478, 0.6646, 0.6474], ["O", 0.2987, 0.3559, 0.9002], ["Al", 0.6134, 0.9632, 0.6549], ["O", 0.0351, 0.542, 0.9605], ["O", 0.2332, 0.3604, 0.9621], ["O", 0.6228, 0.8152, 0.6437], ["O", 0.6419, 0.8124, 0.9616], ["O", 0.9188, 0.4441, 0.781], ["O", 0.6297, 0.3097, 0.6466], ["O", 0.251, 0.8463, 0.8677], ["O", 0.849, 0.1975, 0.9578], ["Al", 0.4882, 0.6505, 0.6587], ["O", 0.0104, 0.9787, 0.9584], ["Al", 0.9691, 0.8691, 0.7921], ["Pr", 0.8611, 0.167, 0.8582], ["O", 0.8267, 0.6829, 0.9615], ["Al", 0.5084, 0.8321, 0.9458], ["Al", 0.969, 0.3333, 0.8004], ["O", 0.5162, 0.522, 0.6439], ["Pr", 0.4566, 0.4915, 0.7439], ["O", 0.6213, 0.1245, 0.7535], ["Al", 0.3319, 0.6138, 0.8088], ["Pr", 0.8454, 0.5359, 0.9295], ["Pr", 0.6554, 0.4966, 0.6803], ["Al", 0.9358, 0.5801, 0.8047], ["O", 0.758, 0.3926, 0.708], ["O", 0.9946, 0.3882, 0.8368], ["O", 0.195, 0.5983, 0.9127], ["Pr", 0.9155, 0.5773, 0.7348], ["O", 0.1523, 0.1409, 0.8536], ["O", 0.7714, 0.1159, 0.6493], ["O", 0.4232, 0.3395, 0.6978], ["O", 0.6121, 0.6488, 0.8534], ["O", 0.3311, 0.6433, 0.6493], ["Pr", 0.7988, 0.821, 0.9254], ["Al", 0.5599, 0.8019, 0.7133], ["Pr", 0.4323, 0.1733, 0.7369], ["O", 0.8522, 0.8188, 0.8215], ["O", 0.8557, 0.8995, 0.8791], ["Al", 0.7785, 0.8034, 0.7446], ["O", 0.3447, 0.7052, 0.9618], ["O", 0.5222, 0.9888, 0.9588], ["Pr", 0.6419, 0.9544, 0.7858], ["O", 0.3974, 0.5061, 0.7963], ["O", 0.9204, 0.696, 0.7791], ["O", 0.87, 0.3672, 0.904], ["O", 0.0775, 0.702, 0.8241], ["O", 0.6517, 0.1506, 0.8719], ["Al", 0.2456, 0.598, 0.744], ["Pr", 0.2683, 0.2499, 0.8115], ["Al", 0.0092, 0.6806, 0.6589], ["O", 0.7805, 0.6822, 0.7203], ["O", 0.656, 0.343, 0.9586], ["O", 0.6377, 0.7255, 0.768], ["Al", 0.1661, 0.9936, 0.9432]]}, "definitions": "The barrier for holes is the channel's valence edge less the insulator's, and that for electrons is the insulator's conduction edge less the channel's. By our own rule, the glass's valence edge passes over one filled level for every 20 anions, which in oxides usually puts it 0.2 to 0.7 eV under the highest, and with nitrogen can put it further. Its conduction edge passes over up to as many empty levels that are spread over fewer than ten atoms.", "run_times": ["r²SCAN and HSE06 on the channel's crystal in our DFT code (4 atoms): 11 s on 16 vCPUs (Intel Xeon).", "melt, quench and vibrations of the glass with PET-MAD, 6 runs (100 atoms): 1,958 to 5,308 s each on 4 vCPUs (AMD EPYC).", "r²SCAN relaxation of the glass in our DFT code, 6 runs (100 atoms): 185 to 759 s each on 16 vCPUs (AMD EPYC, Intel Xeon).", "levels of the glass in our DFT code, once with HSE06 and twice with dielectric-dependent PBE0, 6 runs (100 atoms): 222 to 476 s each on 16 vCPUs (AMD EPYC, Intel Xeon).", "melt and quench of the insulator on the channel with PET-MAD, 10 runs (282 atoms): 1,151 to 1,733 s each on 16 vCPUs (AMD EPYC).", "r²SCAN relaxation of the stack in our DFT code, 10 runs (372 atoms): 466 to 1,408 s each on 16 vCPUs (AMD EPYC, Intel Xeon)."]}